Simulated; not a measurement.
{"formula": "Sr2Bi3V3O14", "space_group": "P-1", "property": "spin–orbit splittings at the band edges", "method": {"name": "r²SCAN with spin–orbit coupling", "program": "dft", "known_error": "In our tests on 11 semiconductors with no atom heavier than tellurium, r²SCAN's split-off energies were typically 5% under the measured ones (in Carrier and Wei, arXiv:cond-mat/0403409), while its gaps are usually too narrow, and its spin splittings have had only one test against measurement (Sakano et al., arXiv:1205.3005)."}, "notes": ["The bands, and so the gap, were made self-consistent with spin–orbit coupling, with no atom moved.", "The crystal has an inversion, which with time reversal keeps every level twofold, so no band's spins are split.", "Coordinates of k are in the reciprocal axes of the conventional cell.", "The remaining notes are on the crystal's structure and ground state.", "With spin–orbit coupling a gap in r²SCAN is usually too narrow, so it needn't be nearer the real one than the gap without."], "caution": "The crystal's structure or ground state is in some doubt; see the notes after the results.", "values": {"r²SCAN_gap_without_the_coupling_eV": 3.28, "r²SCAN_gap_with_the_coupling_eV": 3.14, "valence_top_at": "near k = (0.33, 0, −0.42)", "conduction_bottom_at": "near k = (0, 0.38, −0.33)", "valence_spin_splitting_meV": 0, "valence_spin_splitting_coefficient_α_eV_Å": 0, "conduction_spin_splitting_meV": 0, "conduction_spin_splitting_coefficient_α_eV_Å": 0}, "structure": {"cell": {"a": 7.227, "b": 7.112, "c": 14.374, "alpha": 100.13, "beta": 97.17, "gamma": 111.47}, "sites": [["Sr", "2i", 0.2289, 0.1109, 0.4294], ["Sr", "2i", 0.2572, 0.0843, 0.9424], ["Bi", "2i", 0.2059, 0.8451, 0.1691], ["Bi", "2i", 0.294, 0.3665, 0.2034], ["Bi", "2i", 0.2672, 0.6848, 0.6673], ["V", "2i", 0.2258, 0.6267, 0.421], ["V", "2i", 0.2387, 0.1749, 0.6993], ["V", "2i", 0.2736, 0.6115, 0.9263], ["O", "2i", 0.0013, 0.3627, 0.5678], ["O", "2i", 0.0098, 0.1303, 0.7316], ["O", "2i", 0.1194, 0.3742, 0.9401], ["O", "2i", 0.1217, 0.0608, 0.107], ["O", "2i", 0.1613, 0.6798, 0.8352], ["O", "2i", 0.1712, 0.3812, 0.3504], ["O", "2i", 0.1778, 0.0122, 0.5893], ["O", "2i", 0.3412, 0.8096, 0.3652], ["O", "2i", 0.3395, 0.8159, 0.0268], ["O", "2i", 0.4012, 0.1632, 0.2654], ["O", "2i", 0.3858, 0.6715, 0.5333], ["O", "2i", 0.3693, 0.4399, 0.6981], ["O", "2i", 0.3771, 0.1086, 0.7805], ["O", "2i", 0.5043, 0.6114, 0.9088]], "relaxed_in": "r²SCAN", "starting_structure": "a calculated one from the Materials Project"}, "ground_state": {"method": "r²SCAN", "program": "dft", "energy_above_hull_meV_per_atom": 3, "magnetic_order": "none"}, "notes_on_the_results": {"notes": ["Without the coupling, neither edge is a threefold level that lies clear of the other bands, so no split-off energy is given.", "The remaining notes are on the crystal's structure and ground state.", "The ground state's band edges weren't searched for again with spin–orbit coupling, so its gap with that may be too wide.", "Without spin–orbit coupling, a wide gap in r²SCAN of an oxide of Bi is typically within about 10% of the measured edge of absorption."]}, "run_times": {"this_property": ["r²SCAN+SOC single point with band energies (44 atoms, 18 k-points, with a search for the band edges over many further k-points): 64 s on 16 vCPUs (AMD EPYC)."]}}